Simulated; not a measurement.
{"formula": "Sb2(PO4)3", "space_group": "R-3", "property": "refractive index and optical absorption", "method": {"name": "r²SCAN by independent particles, moved to HSE06's gap, without excitons, local fields, phonons or spin–orbit coupling", "program": "dft", "known_error": "We have no test on magnets, and in our tests on 54 other crystals with direct gaps over 1.2 eV, it missed the refractive index measured below the gap by 3% on average."}, "notes": ["In a magnet one shift for all transitions is crude, and those within an ion's own shell, which colour many such crystals, are missing. If p, d or f levels of Sb form a band edge, spin–orbit coupling mixes them, which can brighten a weak or forbidden transition, though not one that parity forbids.", "The onsets share the error of HSE06's gap. We have no test on such magnets, and in our tests on 44 magnetic insulators of 3d metals HSE06 missed the measured gap by 0.7 eV on average.", "Coordinates of k are in the reciprocal axes of the conventional cell.", "The remaining notes are on the crystal's structure and ground state.", "r²SCAN can choose the wrong magnetic order, or give one to a crystal that really has none."], "caution": "The crystal's structure or ground state is in some doubt; see the notes after the results.", "structure": {"cell": {"a": 8.367, "c": 22.807}, "sites": [["Sb", "6c", 0, 0, 0.1416], ["Sb", "6c", 0, 0, 0.3456], ["P", "18f", 0.0042, 0.2983, 0.2512], ["O", "18f", 0.0265, 0.232, 0.1915], ["O", "18f", 0.0454, 0.836, 0.0842], ["O", "18f", 0.0822, 0.8624, 0.7037], ["O", "18f", 0.0851, 0.8655, 0.3946]], "relaxed_in": "r²SCAN", "starting_structure": "a calculated one from the Materials Project"}, "values": {"refractive_index_at_long_wavelengths": 1.75, "electronic_permittivity": 3.06, "refractive_index_at_589_nm": 1.8, "refractive_index_at_589_nm_by_polarisation": {"across c": 1.8, "along c": 1.79}, "birefringence_at_long_wavelengths": 0.001, "birefringence_at_589_nm": 0.002, "abbe_number": null, "onset_of_direct_absorption_at_1_per_μm_eV": 3.11, "onset_above_band_gap_eV": 1.89, "onset_of_direct_absorption_at_10_per_μm_eV": 3.13, "direct_absorption_at_589_nm_per_μm": 0, "efficiency_of_an_ideal_solar_cell_0.5_μm_thick_by_direct_absorption_percent": 0.7}, "ground_state": {"method": "r²SCAN", "program": "dft", "energy_above_hull_meV_per_atom": 35, "magnetic_order": "ferromagnetic", "kind_of_order_is_decided_in_this_method": false}, "notes_on_the_results": {"notes": ["Every transition is moved up by 0.84 eV, which makes the least direct gap 3.11 eV, as in HSE06. The band gap in HSE06 is 1.22 eV, and without a phonon or the flip of a spin nothing is absorbed between the two.", "The transition across r²SCAN's least direct gap, at a point near k = (0.42, 0.08, 0.54), is weak: its Kane energy 2|p|²/m is 0.34 eV, as a mean over polarisations (0.45 across c and 0.13 along c). The first transition at that point whose mean Kane energy is 1 eV or more lies 2.78 eV higher. But absorption is strong just above that gap, so the transition across the least direct gap doesn't describe the edge.", "Up to 10 eV, the mean ε₂, smoothed, has 5 peaks, of which the lowest in energy and the most prominent are 1.1 at 3.2 eV, 0.77 at 4.2 eV, 3.4 at 6.2 eV and 1.1 at 7.4 eV.", "The mean index rises by 0.0474 from 656 to 486 nm, for an Abbe number of 16.8, which doesn't count, since with the flip of a spin the crystal could absorb some of that light across its band gap.", "Sunlight (AM1.5G) offers 38.9 mA/cm² above the band gap of 1.22 eV, of which a film 500 nm thick on a mirror, with no reflection at its front, absorbs 0.9 by direct transitions. With only the radiative loss of a perfect absorber with that gap, a film's efficiency would be 0.7%.", "The remaining notes are on the crystal's structure and ground state.", "The magnetic order is undecided, since the lowest states are too close to rank with confidence.", "The gap depends on the order: in r²SCAN and on the same k-points, another state, with opposed spins and no net moment, has a gap that is 0.14 eV wider.", "In r²SCAN, a gap as narrow as this crystal's is often half the real one, or less.", "By the formula's charges, its Sb has a partly filled s shell, so in the real crystal those ions may split into two valences, and have no moments. In our tests the lowest forms of BaBiO₃, SrBiO₃ and BiO₂ had two Bi sites and no moments."]}, "run_times": {"this_property": ["HSE06 single point with band energies (34 atoms, 16 k-points, bands at 5 k-points, spin-polarised): 84 s on 16 vCPUs (AMD EPYC).", "r²SCAN single point with independent-particle optics, 2 runs (34 atoms, 128 k-points, spin-polarised): 66 s (1 k-point for the optics, 48 empty bands) and 15 min (100 empty bands) on 16 vCPUs (AMD EPYC).", "Together these used 4.5 vCPU-hours."]}}